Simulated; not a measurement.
{"formula": "Pt3Ga7", "space_group": "Im-3m", "property": "phonon spectrum", "method": {"name": "harmonic phonons by finite displacements in r²SCAN", "program": "The DFT code for the forces and phonopy 4.13 for the interpolation, with our own scripts for the force constants and sums", "known_error": "In our tests on crystals that r²SCAN makes metals without moments, the entropy at 298 K was typically 2% from the measured one and at worst 13% too low (13 crystals), the highest optical frequency at Γ, without any longitudinal shift, typically 4% and at worst 14% (14), and the zone's boundary wasn't tested."}, "notes": ["The force constants are from frozen waves at 3 distinct wavevectors, on a superlattice that is at least 15 Å across.", "The electrons are smeared by 0.15 eV, which weakens any anomaly that comes from the Fermi surface.", "The sums over the modes are given whether or not the crystal survives to each temperature, and leave out anharmonicity, thermal expansion and the electrons' part.", "The k-points can move a metal's low modes far: in our tests a denser mesh raised one by half in one metal, and made a large imaginary one real in another.", "An instability that the Fermi surface causes between the calculated wavevectors could be missed, as could a weak one to a uniform strain.", "The Debye temperature is that of a Debye spectrum with the same mean frequency, and can lie far from the usual one, which rests on the sound waves.", "The dispersion's lines are in the reciprocal axes of the conventional cell, and run from Γ up to the wave that doubles the primitive cell. A point with * is interpolated, which is least sure for the lowest branches, and can make a real mode imaginary.", "The values leave out spin–orbit coupling."], "values": {"has_imaginary_modes": false, "highest_frequency_cm-1": 253, "optical_frequencies_at_gamma_cm-1": [71, 73, 73, 73, 82, 82, 82, 87, 87, 87, 92, 92, 92, 100, 100, 100, 103, 103, 103, 116, 116, 116, 118, 118, 120, 120, 120, 122, 122, 122, 146, 146, 146, 147, 147, 160, 164, 164, 164, 180, 182, 182, 182, 194, 194, 194, 194, 194, 194, 209, 214, 214, 222, 222, 222, 238, 238], "frequencies_at_zone_boundary_cm-1": {"N": [52, 52, 52, 59, 66, 67, 68, 74, 76, 76, 77, 83, 85, 86, 87, 87, 91, 95, 96, 97, 100, 104, 106, 106, 109, 113, 114, 116, 119, 127, 130, 132, 135, 140, 141, 144, 144, 157, 162, 164, 164, 166, 175, 178, 184, 187, 188, 190, 194, 198, 198, 201, 205, 210, 210, 212, 221, 224, 236, 242], "H": [57, 57, 57, 63, 63, 63, 63, 63, 63, 69, 69, 69, 83, 83, 83, 88, 88, 88, 105, 105, 105, 109, 109, 109, 113, 113, 113, 118, 121, 121, 123, 123, 123, 136, 138, 138, 157, 157, 157, 167, 172, 172, 172, 184, 184, 184, 185, 185, 185, 198, 198, 198, 207, 207, 217, 217, 220, 220, 220, 253]}, "dispersion_cm-1": {"(ζ, 0, 0)": {"ζ = 0": [0, 0, 0, 71, 73, 73, 73, 82, 82, 82, 87, 87, 87, 92, 92, 92, 100, 100, 100, 103, 103, 103, 116, 116, 116, 118, 118, 120, 120, 120, 122, 122, 122, 146, 146, 146, 147, 147, 160, 164, 164, 164, 180, 182, 182, 182, 194, 194, 194, 194, 194, 194, 209, 214, 214, 222, 222, 222, 238, 238], "ζ = 1/2*": [37, 37, 66, 71, 71, 71, 72, 73, 73, 74, 74, 75, 81, 85, 86, 86, 92, 98, 98, 98, 98, 101, 111, 112, 112, 112, 122, 122, 122, 123, 123, 124, 132, 140, 141, 147, 152, 152, 152, 166, 166, 170, 180, 180, 183, 185, 186, 192, 192, 196, 197, 197, 205, 211, 215, 216, 221, 221, 232, 245], "ζ = 1": [57, 57, 57, 63, 63, 63, 63, 63, 63, 69, 69, 69, 83, 83, 83, 88, 88, 88, 105, 105, 105, 109, 109, 109, 113, 113, 113, 118, 121, 121, 123, 123, 123, 136, 138, 138, 157, 157, 157, 167, 172, 172, 172, 184, 184, 184, 185, 185, 185, 198, 198, 198, 207, 207, 217, 217, 220, 220, 220, 253]}, "(ζ, ζ, 0)": {"ζ = 0": [0, 0, 0, 71, 73, 73, 73, 82, 82, 82, 87, 87, 87, 92, 92, 92, 100, 100, 100, 103, 103, 103, 116, 116, 116, 118, 118, 120, 120, 120, 122, 122, 122, 146, 146, 146, 147, 147, 160, 164, 164, 164, 180, 182, 182, 182, 194, 194, 194, 194, 194, 194, 209, 214, 214, 222, 222, 222, 238, 238], "ζ = 1/4*": [27, 31, 55, 70, 70, 71, 71, 75, 77, 78, 79, 80, 85, 88, 92, 92, 94, 95, 96, 97, 102, 105, 110, 111, 113, 115, 118, 119, 121, 125, 127, 128, 130, 142, 144, 147, 147, 151, 157, 164, 165, 166, 180, 180, 183, 183, 191, 193, 194, 195, 196, 196, 208, 211, 213, 216, 221, 223, 237, 240], "ζ = 1/2": [52, 52, 52, 59, 66, 67, 68, 74, 76, 76, 77, 83, 85, 86, 87, 87, 91, 95, 96, 97, 100, 104, 106, 106, 109, 113, 114, 116, 119, 127, 130, 132, 135, 140, 141, 144, 144, 157, 162, 164, 164, 166, 175, 178, 184, 187, 188, 190, 194, 198, 198, 201, 205, 210, 210, 212, 221, 224, 236, 242]}, "(ζ, ζ, ζ)": {"ζ = 0": [0, 0, 0, 71, 73, 73, 73, 82, 82, 82, 87, 87, 87, 92, 92, 92, 100, 100, 100, 103, 103, 103, 116, 116, 116, 118, 118, 120, 120, 120, 122, 122, 122, 146, 146, 146, 147, 147, 160, 164, 164, 164, 180, 182, 182, 182, 194, 194, 194, 194, 194, 194, 209, 214, 214, 222, 222, 222, 238, 238], "ζ = 1/2*": [52, 52, 59, 59, 59, 63, 69, 69, 69, 81, 81, 81, 89, 89, 91, 91, 91, 92, 100, 100, 100, 103, 103, 103, 113, 113, 114, 114, 114, 116, 136, 136, 136, 138, 145, 145, 154, 154, 154, 161, 161, 161, 180, 180, 180, 181, 192, 192, 192, 205, 205, 205, 207, 207, 207, 209, 209, 236, 236, 236], "ζ = 1": [57, 57, 57, 63, 63, 63, 63, 63, 63, 69, 69, 69, 83, 83, 83, 88, 88, 88, 105, 105, 105, 109, 109, 109, 113, 113, 113, 118, 121, 121, 123, 123, 123, 136, 138, 138, 157, 157, 157, 167, 172, 172, 172, 184, 184, 184, 185, 185, 185, 198, 198, 198, 207, 207, 217, 217, 220, 220, 220, 253]}}, "density_of_states": {"bin_width_cm-1": 20, "percent_of_modes": [0, 1, 4, 15, 14, 14, 9, 8, 8, 13, 9, 4, 1]}, "mean_frequency_cm-1": 134, "mean_frequency_by_element_cm-1": {"Pt": 114, "Ga": 143}, "debye_temperature_of_the_mean_frequency_K": 258, "widest_gap_cm-1": 0, "zero_point_energy_meV_per_atom": 25.0, "vibrational_free_energy_meV_per_atom": {"50 K": 24, "100 K": 19, "200 K": -4, "298 K": -39, "600 K": -189, "1000 K": -447}, "vibrational_entropy_J_per_K_mol_atoms": {"50 K": 4.9, "100 K": 14.6, "200 K": 29.1, "298 K": 38.5, "600 K": 55.5, "1000 K": 68.2}, "isochoric_heat_capacity_J_per_K_mol_atoms": {"50 K": 9.6, "100 K": 18.2, "200 K": 22.9, "298 K": 24.0, "600 K": 24.7, "1000 K": 24.9}, "isochoric_specific_heat_at_298_K_J_per_g_K": 0.223, "mean_on_site_force_constant_N_per_m": {"Pt": 177, "Ga": 96}, "rms_displacement_along_one_axis_at_298_K_Å": {"Pt": 0.073, "Ga": 0.096}, "rms_displacement_along_one_axis_at_0_K_Å": {"Pt": 0.03, "Ga": 0.045}}, "structure": {"cell": {"a": 8.797}, "sites": [["Pt", "12e", 0.3412, 0, 0], ["Ga", "12d", 0.25, 0, 0.5], ["Ga", "16f", 0.1642, 0.1642, 0.1642]], "relaxed_in": "r²SCAN", "starting_structure": "a calculated one from the Materials Project"}, "ground_state": {"method": "r²SCAN", "program": "dft", "energy_above_hull_meV_per_atom": 9, "magnetic_order": "none"}, "notes_on_the_results": {"notes": ["The zone's boundary is listed only where a wave doubles the cell. The softest mode there has 56% of its kinetic energy on Pt and 44% on Ga, and moves the atoms mostly across the wavevector. Pt moves furthest.", "The spectrum has no gap wider than 6 cm⁻¹."]}, "run_times": {"this_property": ["r²SCAN single point (20 atoms, 256 k-points): 31 s on 4 vCPUs (AMD EPYC).", "r²SCAN single point, 17 runs: from 48 s (20 atoms, 256 k-points) to 3.3 min (40 atoms, 128 k-points) on 16 vCPUs (AMD EPYC), summing to 35 min.", "phonopy, phonon spectrum and thermal properties from given force constants (20 atoms): 2 s on 4 vCPUs (AMD EPYC).", "phonopy, phonon density of states from given force constants (20 atoms): 2 s on 4 vCPUs (AMD EPYC).", "phonopy, phonon dispersion from given force constants (20 atoms): 2 s on 4 vCPUs (AMD EPYC).", "Together these used 9.4 vCPU-hours."]}}